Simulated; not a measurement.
{"formula": "TiPd8Ge2", "space_group": "C2/m", "property": "relaxed structure and formation energy", "method": {"name": "r²SCAN", "program": "dft", "known_error": "On alloys and other crystals with few anions or none in our tests, it missed measured formation enthalpies by 0.05 eV per atom and volumes by 1.5% on average. Its competing phases and elements may have used any of our builds. Put on one zero, their energies agreed within 0.13 meV per atom in nine of ten, but about one magnetic run in fifty ended in another state."}, "notes": ["A learned potential took the relaxation's first steps, and DFT finished it. No distortion of lower symmetry was looked for, except any that an order of spins or orbitals brings, so the crystal may be unstable against one.", "The hull is built from a list of measured and predicted phases of these elements, in the same method. Most of those were relaxed by a learned potential and then loosely by DFT, which in a few left the potential's cell as it was.", "In our tests the cohesive energies of 22 transition metals missed by 0.4 eV per atom on average, and a compound carries its elements' errors in proportion.", "The states at the Fermi level are averaged over about 0.1 eV.", "A label such as Pd1 counts that element's sites, in the structure's order.", "The formation energy is relative to ω-Ti (lower in r²SCAN than its usual form), fcc Pd (ferromagnetic in r²SCAN, unlike the real metal; the moments lower that metal by about 10 meV per Pd atom) and diamond Ge.", "Our list of phases has no other structure of this formula, so none was compared."], "values": {"formation_energy_eV_per_atom": -0.491, "energy_above_hull_meV_per_atom": 52, "cohesive_energy_eV_per_atom": 4.6, "band_gap_eV": 0.0, "states_at_fermi_level_per_eV_per_atom": 0.34, "unenhanced_sommerfeld_coefficient_mJ_per_K2_per_mol_of_atoms": 0.81, "density_g_per_cm3": 10.48, "volume_Å3_per_atom": 15.05, "magnetic_order": "none", "dimensions_of_bonding": 3, "is_polar": false, "nearest_neighbours_Å": {"Pd–Ge": 2.43, "Ti–Pd": 2.64}, "neighbours": {"Ti": "12 Pd at 2.64 to 2.98 Å [cuboctahedron]", "Pd1": "2 Ge at 2.46 Å, 1 Ti at 2.67 Å and 9 Pd at 2.72 to 3.20 Å", "Pd2": "3 Ge (1 at 2.43 and 2 at 2.73 Å), 1 Ti at 2.64 Å and 8 Pd at 2.74 to 2.95 Å [distorted cuboctahedron]", "Pd3": "3 Ge (1 at 2.60 and 2 at 2.76 Å), 8 Pd at 2.79 to 3.01 Å and 2 Ti at 2.98 Å", "Pd4": "1 Ge at 2.50 Å, 7 Pd at 2.72 to 2.98 Å and 2 Ti at 2.72 Å", "Ge": "9 Pd at 2.43 to 2.76 Å"}, "shortest_distances_of_other_pairs_Å": {"Ge–Ge": 3.84, "Ti–Ge": 3.96}, "lowest_mixture_of_other_formulas": [{"formula": "Pd21Ge8", "space_group": "I4_1/a", "share_of_atoms": 0.527, "formation_energy_eV_per_atom": -0.468, "structure_is_from": "the Materials Project"}, {"formula": "TiPd3", "space_group": "P6_3/mmc", "share_of_atoms": 0.364, "formation_energy_eV_per_atom": -0.658, "structure_is_from": "the Materials Project"}, {"formula": "Pd2Ge", "space_group": "P-62m", "share_of_atoms": 0.109, "formation_energy_eV_per_atom": -0.522, "structure_is_from": "the Materials Project"}], "energy_above_that_mixture_meV_per_atom": 52}, "structure": {"cell": {"a": 14.081, "b": 4.057, "c": 6.397, "beta": 115.03}, "sites": [["Ti", "2a", 0, 0, 0], ["Pd", "4i", 0.1028, 0, 0.4593], ["Pd", "4i", 0.1738, 0, 0.9376], ["Pd", "4i", 0.3349, 0, 0.7563], ["Pd", "4i", 0.4677, 0, 0.2462], ["Ge", "4i", 0.3094, 0, 0.33]], "relaxed_in": "r²SCAN", "before_relaxation": {"source": "a calculated one from the Alexandria database", "space_group": "C2/m", "cell": {"a": 14.162, "b": 4.092, "c": 6.441, "beta": 114.61}, "sites": [["Ti", "2a", 0, 0, 0], ["Pd", "4i", 0.1022, 0, 0.4597], ["Pd", "4i", 0.1741, 0, 0.9374], ["Pd", "4i", 0.336, 0, 0.7594], ["Pd", "4i", 0.4668, 0, 0.2478], ["Ge", "4i", 0.307, 0, 0.3316]]}}, "notes_on_the_results": {"notes": ["No lower state came from starting with parallel or opposed spins."]}, "run_times": {"relaxation_and_ground_state": ["The learned potential PET-MAD, first guess at the structure, which DFT may not use (11 atoms): 11 s on 4 vCPUs (AMD EPYC).", "r²SCAN single point, 4 runs (11 atoms): from 10 s (240 k-points, light settings) to 31 s (60 k-points, spin-polarised) on 4 vCPUs (Intel Xeon), summing to 63 s.", "r²SCAN single point, 8 runs: from 6 s (11 atoms, 192 k-points, spin-polarised, light settings) to 24 s (22 atoms, 120 k-points, spin-polarised, light settings) on 16 vCPUs (AMD EPYC), summing to 98 s.", "r²SCAN relaxation (11 atoms, 243 k-points, 6 steps): 8 s on 16 vCPUs (AMD EPYC).", "r²SCAN single point with band energies (11 atoms, 288 k-points, bands at 372 k-points): 12 s on 16 vCPUs (AMD EPYC).", "Together these used 36 vCPU-minutes."]}}